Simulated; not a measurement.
{"formula": "LaPO4", "space_group": "P6_222", "property": "orbital make-up of the electronic states", "method": {"name": "r²SCAN, with Löwdin's projections of the states", "program": "our DFT code", "known_error": "In our tests on 61 crystals, our DFT code and VASP agreed within 0.05 eV on a centre and 1 point on a share nine times in ten, but another choice of orbitals often changes a share by 10 to 60% of itself, and typically moves a centre by 0.1 eV, or by 0.3 for an early metal's d and 0.7 for a metal's p."}, "notes": ["Our DFT code projects the states on free atoms' orbitals, made orthogonal by Löwdin's method, and our own script averages over energy, so counts and shares are approximate.", "A shell's centre is the mean energy of the middle 80% of its filled states, over all its element's atoms, and its marks are the means around their 10% and 90% points. Its count includes its share of the bonds, so a formally empty shell has one too.", "What a shell has below the lowest energy that is counted, as in the 2s bands of N, O and F, is left out, so its count can be short.", "Energies are from the valence-band top, and states are counted down to −12 eV. A shell may have gaps between its marks, so its centre is a mean and needn't be a level. Weight in a distant band can pull a mark far out, and the centre too.", "The shares of the highest filled and the lowest empty state are means over any states that are degenerate with them. Those within 0.3 eV can differ, since a flatter band nearby can outweigh that state.", "The rest of the states lies in shells that aren't named, such as most elements' outer s, or in no orbital, as between the atoms. Most metals' empty p shells aren't projected on, so their neighbours' counts and shares take in part of that weight.", "The d shell of La is wide enough to take in part of the neighbours' states, so its weight in the filled states can be too high.", "The f shell of La is empty in the free atom, so its count is mixed in from other states, and its weight in the filled states depends much on the projection.", "r²SCAN puts the empty f levels of La too low, so their share of the lowest empty states can be too high.", "The remaining notes are on the crystal's structure and ground state.", "A real form can lie above another if it is made at high pressure or temperature. DFT can also misrank two forms, as r²SCAN puts rutile above anatase, and hcp Co above bcc.", "The gap in r²SCAN is typically 20 to 30% too narrow, by our tests."], "values": {"filled_shells": {"La 5d": {"electrons_per_atom": 1.0, "centre_eV": -2.94, "lower_mark_eV": -5.7, "upper_mark_eV": -0.8}, "La 4f": {"electrons_per_atom": 0.2, "centre_eV": -1.86, "lower_mark_eV": -4.8, "upper_mark_eV": -0.3}, "P 3p": {"electrons_per_atom": 1.0, "centre_eV": -4.61, "lower_mark_eV": -5.1, "upper_mark_eV": -3.2}, "O 2p": {"electrons_per_atom": 4.9, "centre_eV": -2.28, "lower_mark_eV": -5.3, "upper_mark_eV": -0.4}}, "shares_within_0.3_eV_of_the_valence_band_top_percent": {"O 2p": 96, "La 5d": 1, "La 4f": 1, "the rest": 2}, "shares_within_0.3_eV_of_the_conduction_band_bottom_percent": {"La 4f": 97, "La 5d": 1, "O 2p": 1, "the rest": 1}, "shares_of_the_highest_filled_state_percent": {"O 2p": 98, "La 4f": 1, "the rest": 1}, "shares_of_the_lowest_empty_state_percent": {"La 4f": 99, "the rest": 1}}, "structure": {"cell": {"a": 7.239, "c": 6.464}, "sites": [["La", "3c", 0.5, 0, 0], ["P", "3d", 0.5, 0, 0.5], ["O", "12k", 0.136, 0.4477, 0.3121]], "relaxed_in": "r²SCAN", "starting_structure": "a calculated one from the Materials Project"}, "ground_state": {"method": "r²SCAN", "program": "our DFT code", "energy_above_hull_meV_per_atom": 36, "magnetic_order": "none"}, "notes_on_the_results": {"notes": ["The remaining notes are on the crystal's structure and ground state.", "The crystal lies 36 meV per atom above another structure of this formula, a measured one (COD 9001647) in space group P2_1/c."]}, "run_times": {"this_property": ["Our DFT code, r²SCAN single point with density of states (18 atoms, 4×4×4 k-mesh, 9×9×9 k-mesh for the density of states): 20 s on 16 vCPUs (AMD EPYC)."]}}